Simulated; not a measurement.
{"formula": "Ba2AuZn4Al3", "space_group": "P-4m2", "property": "electric field gradients and quadrupole couplings", "method": {"name": "r²SCAN", "program": "dft", "known_error": "These runs use's own PAW data, which differ from the ground state's."}, "notes": ["The gradients are for atoms at rest. Vzz is the tensor's principal value of largest size. A coupling is the size of eQVzz/h, for the isotope's tabulated quadrupole moment Q (Stone, IAEA, INDC(NDS)-0833, 2021). A site's number counts its element's sites in the structure's order.", "Spin–orbit coupling is left out, which can move the gradients at and beside Au. In our tests it moved some heavy elements' by next to nothing, and Bi's in Bi₂Se₃ by over half."], "values": {"sites": {"Ba": {"Vzz_1e21_V_per_m2": -3.06, "asymmetry": 0.68, "isotope": "137Ba", "quadrupole_coupling_size_MHz": 17.5, "highest_NQR_line_MHz": 9.39}, "Au": {"Vzz_1e21_V_per_m2": 29.2, "asymmetry": 0.0, "Vzz_axis": "along c", "isotope": "197Au", "quadrupole_coupling_size_MHz": 386, "highest_NQR_line_MHz": 193}, "Zn1": {"Vzz_1e21_V_per_m2": -2.31, "asymmetry": 0.0, "isotope": "67Zn", "quadrupole_coupling_size_MHz": 6.81, "highest_NQR_line_MHz": 2.04}, "Zn2": {"Vzz_1e21_V_per_m2": -2.0, "asymmetry": 0.0, "isotope": "67Zn", "quadrupole_coupling_size_MHz": 5.9, "highest_NQR_line_MHz": 1.77}, "Zn3": {"Vzz_1e21_V_per_m2": 3.44, "asymmetry": 0.16, "isotope": "67Zn", "quadrupole_coupling_size_MHz": 10.1, "highest_NQR_line_MHz": 3.03}, "Al1": {"Vzz_1e21_V_per_m2": -1.49, "asymmetry": 0.0, "isotope": "27Al", "quadrupole_coupling_size_MHz": 5.29, "highest_NQR_line_MHz": 1.59}, "Al2": {"Vzz_1e21_V_per_m2": 0.75, "asymmetry": 0.12, "isotope": "27Al", "quadrupole_coupling_size_MHz": 2.66, "highest_NQR_line_MHz": 0.797}}}, "structure": {"cell": {"a": 4.573, "c": 10.793}, "sites": [["Ba", "2g", 0, 0.5, 0.2496], ["Au", "1a", 0, 0, 0], ["Zn", "1c", 0.5, 0.5, 0.5], ["Zn", "1d", 0, 0, 0.5], ["Zn", "2g", 0, 0.5, 0.8739], ["Al", "1b", 0.5, 0.5, 0], ["Al", "2g", 0, 0.5, 0.6232]], "relaxed_in": "r²SCAN", "starting_structure": "a calculated one from the Alexandria database"}, "ground_state": {"method": "r²SCAN", "program": "dft", "energy_above_hull_meV_per_atom": 96, "magnetic_order": "none"}, "notes_on_the_results": {"notes": ["By Löwdin's projections in the DFT code, Au's d orbitals hold 9.72 electrons, and dxy + dx²−y² − (dxz + dyz)/2 − dz² is −0.01, with z along the axis of Vzz. These counts move charge from anions to cations, so they compare only between sites with like neighbours, and to about 0.03 electron. A positive imbalance makes Vzz more positive, but uneven p orbitals, which aren't counted, often outweigh it.", "The gradient at Au is less sure than the known error says. Those of linear gold(I) were 11 to 38% too small, and those of square-planar gold(III) up to 1.9 mm/s off, most of all where the measured one is near zero.", "At Ba, Zn1, Zn2, Zn3, Al1 and Al2, a coarser mesh of k-points may change the gradient by up to a quarter, or by 0.04 × 10²¹ V/m² where it is small."]}, "run_times": {"this_property": ["r²SCAN single point with electric field gradients (10 atoms, 1,690 k-points): 57 s on 4 vCPUs (Intel Xeon).", "r²SCAN single point with electric field gradients on a coarser k-mesh as a check (10 atoms, 784 k-points): 36 s on 4 vCPUs (Intel Xeon).", "r²SCAN single point (10 atoms, 384 k-points): 43 s on 4 vCPUs (Intel Xeon).", "Together these used 9.1 vCPU-minutes."]}}